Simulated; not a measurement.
{"step": "H2O* + O* → 2 OH*", "face": "Co(0001)", "about": "Part of a network of reactions for the thermal atomic layer deposition of Co on itself. The slab was cut from the crystal at rev-vdW-DF2's lattice (a = 2.478, c = 4.003 Å), and is 6.0 Å thick, with its lowest 50% of atoms held. It's a magnet in rev-vdW-DF2, with up to 1.7 μB on an atom, and the learned potentials that proposed its structures take no spin. In rev-vdW-DF2's tests of this slab with Cl, CO and an adatom, a finer k-mesh than the energies' moved an energy of adsorption by up to 0.02 eV (1.2%), a wider cell (where the site was the same) by 0.01 eV (0.7%), and more held layers by 0.02 eV (0.9%), where the percentages are of those energies' mean size. r²SCAN+rVV10 makes the clean slab a stronger magnet than rev-vdW-DF2 does (1.80 μB an atom against 1.67), and can stand apart on it: counted from CH₄ and H₂, it puts a C atom 0.67 eV higher, against at most 0.13 on the pure metals without spin.", "method": "Plane-wave PAW DFT in our DFT code. rev-vdW-DF2 made the structures and vibrations, from starts that learned potentials proposed, and r²SCAN+rVV10, optB88-vdW and RPBE are single points on those structures. optB88-vdW is close kin to rev-vdW-DF2, so their agreement shows little, and RPBE has no dispersion, so it binds large fragments too weakly. A star marks what is adsorbed. Each fragment is alone in its cell on a clean face, where a film that grows is crowded and rough. Energies are electronic, with no zero-point energy unless they say so. The slab is Co64, with its lowest 32 atoms held, in a cell of 0.85 nm² by 22.5 Å, with a dipole correction. Its k-mesh is 2×2 shifted for structures and 3×3 shifted for energies, which are extrapolated from a Gaussian smearing of 0.2 eV. Each energy had a search for lower electronic states. rev-vdW-DF2's also tested for a magnet, and the other methods have spin only where it found one. Wavenumbers are with the slab held still, so by the reduced mass the stretch of a bond to one of its atoms is too low, by up to about half where that atom is much the lighter. Reactants and products are each at their lowest found, and apart, from runs that aren't among those timed here. Atoms count as bonded within 1.22 times the sum of their covalent radii plus 0.1 Å, and hollows of different stacking aren't told apart.", "search": "The learned potential PET-MAD began 18 scans and 40 guesses with the bonds half made, and refined the lowest, which it also tried at 24 other places. Another learned potential climbed from 32 copies of the lowest tops. DFT tried 3 of the lowest paths, and a lower one may exist. Moves between sites and conformers are taken to be faster than the step. One calculator jumped between all these structures, which is the likely cause of any warning on its trajectory's energy.", "known_errors": ["Against 15 barriers of small molecules on Ru, Rh, Ir and NiAl, derived from measurements (three are those of functionals that match molecular beams, one of them RPBE), the mean absolute error was 0.41 eV (46% of the mean size) in rev-vdW-DF2, 0.50 (55%) in r²SCAN+rVV10, 0.35 (39%) in optB88-vdW and 0.16 (18%) in RPBE. On average rev-vdW-DF2 put the 7 from the gas 0.56 eV (77%) too low, the 5 splittings on the surface 0.29 eV (31%) too low and the 3 recombinations 0.28 eV (22%) too high. In rev-vdW-DF2, 29 differences between them of over 0.2 eV (0.87 on average) were 58% off, and 86% had the right sign. So rev-vdW-DF2 missed our pass mark (0.2 eV and 25%, with differences under 50% off and 85% right in sign). RPBE met it. Trends between faces are barely tested. No measured case had a halogen, a precursor or a large ligand, or was on Mo or a silicide.", "A random 162 steps were searched again on PET-MAD alone, about three times as hard and from another seed. In rev-vdW-DF2 its top was over 0.1 eV lower (about 14% of a typical barrier) in 24, and that much higher in 11. Only 10 of the lower ones were converged saddles that lead to the products, and those were at most 0.5 eV lower.", "As a test of the program alone, VASP made r²SCAN+rVV10 single points on the same structures for 1099 steps of smaller fragments without spin. Its barriers differed from our DFT code's by a mean 0.004 eV (0.6% of their mean size), and by at most 0.03."], "outcome": "The top is a saddle that was converged on DFT's forces, with a negative curvature along its mode. DFT relaxations from its two sides gave the structures before and after it. Those could stop at 0.05 eV/Å, so either may be a shelf and no true minimum.", "top_above_the_reactants_eV": {"rev-vdW-DF2": 0.29, "r²SCAN+rVV10": 0.11, "optB88-vdW": 0.28, "RPBE": 0.4, "range": "0.29 eV, 107% of their mean size (0.18 eV without RPBE)"}, "reaction_energy_eV": {"rev-vdW-DF2": -0.37, "r²SCAN+rVV10": -0.84, "optB88-vdW": -0.37, "RPBE": -0.16, "range": "0.68 eV, 156% of their mean size (0.47 eV without RPBE)", "signs": "agree"}, "rates": {"about": "By transition-state theory, at kT/h over the highest in free energy of the top and the two sides, with no tunnelling, diffusion or count of equivalent paths. Where two fragments meet, a constant is per site, and is to be multiplied by both coverages. The adsorbate's atoms vibrate harmonically on a rigid slab, with imaginary modes and those under 50 cm⁻¹ raised to that, which understates the entropy of what is loosely bound.", "°C": [200, 300, 400], "forward": {"rev-vdW-DF2_zero_point_change_to_the_top_eV": -0.1, "rev-vdW-DF2_prefactor_over_the_top_at_300_°C_per_s": "1.0e+12", "log10_rate_constant_per_s": {"rev-vdW-DF2": [10.0, 10.3, 10.6], "r²SCAN+rVV10": [11.8, 11.9, 11.9], "optB88-vdW": [10.0, 10.4, 10.6], "RPBE": [8.8, 9.4, 9.7], "range": [3.0, 2.5, 2.2], "range_without_RPBE": [1.8, 1.6, 1.3]}}, "backward": {"rev-vdW-DF2_zero_point_change_to_the_top_eV": -0.08, "rev-vdW-DF2_prefactor_over_the_top_at_300_°C_per_s": "1.5e+13", "log10_rate_constant_per_s": {"rev-vdW-DF2": [7.1, 8.1, 8.9], "r²SCAN+rVV10": [3.9, 5.5, 6.7], "optB88-vdW": [7.1, 8.2, 8.9], "RPBE": [8.1, 9.0, 9.6], "range": [4.2, 3.5, 2.9], "range_without_RPBE": [3.2, 2.7, 2.2]}}}, "in_rev-vdW-DF2": {"apart": {"H2O*": "O to 1 Co", "O*": "O to 3 Co", "OH*": "O to 3 Co"}, "along_the_path": {"before": {"eV_against_the_top_on_the_structures_mesh": -0.47, "parting_O1–H2_Å": 0.99, "forming_H2–O4_Å": 1.93, "bonded": "O to 1 Co; O to 3 Co"}, "top": {"eV_against_the_top_on_the_structures_mesh": 0.0, "parting_O1–H2_Å": 1.42, "forming_H2–O4_Å": 1.09, "bonded": "O to 1 Co; O to 3 Co"}, "after": {"eV_against_the_top_on_the_structures_mesh": -0.51, "parting_O1–H2_Å": 3.08, "forming_H2–O4_Å": 0.97, "bonded": "O to 3 Co (×2)"}}, "at_the_top": {"bonds_to_the_slab_Å": {"O1–Co(s)": [1.92], "O4–Co(s)": [1.95, 1.96, 2.0]}, "own_bonds_Å": {"O1–H3": 0.97, "H2–O4": 1.09}, "bader_charge_e": -1.06, "bader_charges_e": {"O1": -1.11, "H2": 0.62, "H3": 0.55, "O4": -1.12}, "work_function_eV": {"clean": 5.21, "with_it": 4.97}, "d_band_centre_of_the_bonded_atoms_when_clean_eV": -1.39, "moment_of_the_cell_μB": {"clean": 106.89, "with_it": 107.11}, "largest_move_of_a_slab_atom_Å": 0.18, "wavenumbers_cm-1": "370i 69 172 279 314 421 466 681 873 1114 1753 3675", "structure_Å": "O1 0.00 0.00 2.03; H2 0.06 1.41 1.93; H3 0.55 -0.51 2.64; O4 0.05 2.33 1.34; Co(s) 0.06 -0.47 0.17; Co(s) -1.26 1.73 0.01; Co(s) 0.05 3.91 0.10; Co(s) 1.36 1.72 0.02"}}, "notes_on_the_results": {"doubts": ["The minimum just before the top, with the reactants side by side, lies 0.19 eV below them apart, so the barrier from there is that much higher."]}, "run_times": ["a search for a fragment's poses with the learned potential PET-MAD (67 atoms): 119 s on 16 vCPUs (AMD EPYC).", "a search for a step's saddles with the learned potential PET-MAD (68 atoms): 1,079 s on 16 vCPUs (Intel Xeon).", "rev-vdW-DF2 search for a saddle and its ends in our DFT code, with the learned potential PET-MAD choosing the steps, 2 runs (68 atoms): 842 to 921 s each on 16 vCPUs (AMD EPYC, Intel Xeon).", "rev-vdW-DF2 relaxation of a slab in our DFT code (64 atoms): 82 s on 16 vCPUs (Intel Xeon).", "rev-vdW-DF2 single point on a slab in our DFT code, with a search for lower electronic states, 3 runs (64 to 68 atoms): 138 to 294 s each on 16 vCPUs (AMD EPYC, Intel Xeon).", "r²SCAN+rVV10 single point on a slab in our DFT code, with a search for lower electronic states, 2 runs (64 to 68 atoms): 241 to 791 s each on 16 vCPUs (AMD EPYC).", "optB88-vdW single point on a slab in our DFT code, with a search for lower electronic states, 2 runs (64 to 68 atoms): 277 to 334 s each on 16 vCPUs (Intel Xeon).", "RPBE single point on a slab in our DFT code, with a search for lower electronic states, 2 runs (64 to 68 atoms): 114 to 124 s each on 16 vCPUs (AMD EPYC).", "searches for saddles and their ends with a learned potential, and not DFT (68 atoms): 11 s on one shared H100.", "rev-vdW-DF2 force constants of an adsorbate by finite differences in our DFT code (68 atoms): 627 s on 16 vCPUs (Intel Xeon)."]}